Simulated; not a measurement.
{"formula": "Nd2O2(CN2)", "space_group": "P-3m1", "property": "elastic stiffness", "method": {"name": "r²SCAN, from the stresses under strains of about 1% with the atoms relaxed, at 0 K", "program": "our DFT code", "known_error": "In our tests of r²SCAN on semiconductors and insulators without moments, the bulk modulus was typically 6% from the measured one (167 crystals), and the shear modulus 4%, mostly too high (57)."}, "notes": ["The constants are the independent ones, in Voigt's notation, with x along a and y in the plane of a and b.", "The first three moduli are a polycrystal's, as Hill's means of Reuss's and Voigt's bounds, and they give the sound speeds and the Debye temperature. The hydrostatic bulk modulus is a single crystal's, in the limit of zero pressure. The minimum conductivity is Cahill's estimate of what vibrations alone would carry in the same solid fully disordered, at high temperature, and isn't the crystal's.", "An elastically stable crystal can still have unstable vibrations.", "With 4f held in the core, any softening from those electrons' order or their response to a strain is left out. In our tests on 19 such crystals of trivalent lanthanides, eight of them elements, the bulk modulus was typically 4% from the measured one.", "The remaining notes are on the crystal's structure and ground state.", "Nd is calculated as trivalent, with its 4f electrons held in the core, so their moment and levels are left out. Its PAW file is pslibrary's, regenerated with an added f projector that was set by agreement with VASP.", "The gap in r²SCAN is usually too narrow, but the 4f levels that are left out, above all Pr's and Tb's, can really lie inside a wide gap, and make the real one narrower still."], "caution": "Some of these results are doubtful; see the notes after them.", "structure": {"cell": {"a": 3.904, "c": 8.341}, "sites": [["Nd", "2d", "1/3", "2/3", 0.3193], ["C", "1a", 0, 0, 0], ["O", "2d", "1/3", "2/3", 0.6034], ["N", "2c", 0, 0, 0.1473]], "relaxed_in": "r²SCAN", "starting_structure": "a calculated one from the Materials Project"}, "values": {"bulk_modulus_GPa": 117, "shear_modulus_GPa": 23.2, "young_modulus_GPa": 65.1, "poisson_ratio": 0.41, "elastically_stable": true, "elastic_constants_GPa": {"C11": 175, "C12": 84.7, "C13": 82.2, "C33": 203, "C44": 7.1, "C14": -2.5}, "density_g_per_cm3": 5.44, "hydrostatic_bulk_modulus_GPa": 116, "bulk_modulus_bounds_GPa": [116, 117], "shear_modulus_bounds_GPa": [14.2, 32.2], "universal_anisotropy_index": 6.4, "bulk_over_shear_modulus": 5.04, "young_moduli_along_x_y_z_GPa": [122, 122, 151], "linear_compressibilities_along_x_y_z_per_TPa": [3.08, 3.08, 2.43], "longitudinal_sound_speed_km_per_s": 5.21, "transverse_sound_speed_km_per_s": 2.06, "mean_sound_speed_km_per_s": 2.34, "debye_temperature_K": 278, "minimum_lattice_thermal_conductivity_W_per_m_K": 0.83}, "ground_state": {"method": "r²SCAN", "program": "our DFT code", "energy_above_hull_meV_per_atom": 0, "magnetic_order_without_4f_moments": "none"}, "notes_on_the_results": {"notes": ["The crystal is so anisotropic that its polycrystal's shear modulus, and what follows from that, is only a rough guide.", "The remaining notes are on the crystal's structure and ground state.", "An estimate puts this formula's other structure higher. It rests on a stored DFT result in VASP's r²SCAN, shifted by a fit to the scale of our DFT code's r²SCAN. Only the shift depends on a structure that a learned potential relaxed."]}, "run_times": {"this_property": ["Our DFT code, r²SCAN relaxation in a fixed cell for the elastic constants, 4 runs (7 atoms, 243 k-points, 5 steps): 12 to 14 s each on 16 vCPUs (AMD EPYC), summing to 52 s.", "Our DFT code, r²SCAN relaxation in a fixed cell for the elastic constants (7 atoms, 243 k-points, 1 step): 7 s on 4 vCPUs (AMD EPYC).", "Together these used 14 vCPU-minutes."]}}